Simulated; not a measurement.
{"formula": "Cu3TiO4", "space_group": "P2/m", "property": "band gap", "method": {"name": "HSE06, without phonons or spin–orbit coupling", "program": "dft", "known_error": "In our tests on nine magnetic oxides of copper, HSE06's gap was always wider than the measured one, by 1.4 eV on average."}, "notes": ["Whether the gap is direct is judged in the zone of the magnetic cell, which is 4 times as large as the crystal's primitive cell and folds its bands.", "The remaining notes are on the crystal's structure and ground state.", "r²SCAN binds monovalent Cu in oxides too weakly against divalent Cu and the metal, by about 0.1 eV for each Cu atom in our test against measurement. So it makes Cu₂O unstable against CuO and Cu, though the real one is stable.", "r²SCAN+U can choose the wrong magnetic order, or give one to a crystal that really has none."], "caution": "The crystal's structure or ground state is in some doubt; see the notes after the results.", "structure": {"cell": {"a": 5.469, "b": 2.961, "c": 5.986, "beta": 108.76}, "sites": [["Cu", "1a", 0, 0, 0], ["Cu", "1e", 0.5, 0.5, 0], ["Cu", "1f", 0, 0.5, 0.5], ["Ti", "1g", 0.5, 0, 0.5], ["O", "2m", 0.1144, 0, 0.3295], ["O", "2n", 0.449, 0.5, 0.69]], "relaxed_in": "r²SCAN+U (U = 1.4 eV on Ti)", "starting_structure": "a calculated one from the Alexandria database"}, "values": {"band_gap_eV": 2.11, "gap_type": "direct", "least_direct_gap_eV": 2.11, "sizes_of_the_largest_moments_within_atomic_spheres_μB": {"Cu": 0.74, "O": 0.12}}, "measured": ["Measured on Cu3TiO4 (phase not stated): optical gap 2.15 eV (powder, Tauc plot with exponent 1/2, UV-Vis DRS Tauc plot).", "Measured on Cu3TiO4 (phase not stated): optical gap 2.15 eV ((Ahν)^1/2 plot, UV-Vis DRS Tauc plot)."], "ground_state": {"method": "r²SCAN+U", "program": "dft", "energy_above_hull_meV_per_atom": 57, "band_gap_eV": 0.68, "magnetic_order": "antiferromagnetic"}, "notes_on_the_results": {"notes": ["The remaining notes are on the crystal's structure and ground state.", "Another structure of this formula, one from the Materials Project in space group Pnnm, lies 21 meV per atom below the crystal.", "In its magnetic order, a distortion shifts atoms by up to 0.04 Å, which is averaged out in the structure that is given."]}, "run_times": {"this_property": ["HSE06 single point with band energies (32 atoms, 24 k-points, bands at 2 k-points, spin-polarised): 1.7 min on 32 vCPUs (Intel Xeon)."]}}